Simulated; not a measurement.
{"formula": "Ag6Se2ClF", "space_group": "R3", "property": "effective masses", "method": {"name": "r²SCAN without spin–orbit coupling or phonons, as the bare bands' conductivity masses, averaged over each edge's carriers at 300 K", "program": "The DFT code and BoltzTraP2 26.3.1", "known_error": "In our tests against HSE06 with spin–orbit coupling, r²SCAN's mean masses were 8% off for the electrons of 12 semiconductors and 13% off for the holes of nine, which were mostly too light."}, "notes": ["A carrier's mass is the harmonic mean over directions.", "The distance to the next band is the least at one k-point, among the states within 0.1 eV of the edge.", "Coordinates of k are in the reciprocal axes of the conventional cell.", "The remaining notes are on the crystal's structure and ground state.", "r²SCAN puts Cu's and Ag's filled d levels too high, so such a compound's gap is typically 0.6 to 1.1 eV too narrow, and can close."], "caution": "The crystal's structure or ground state is in some doubt; see the notes after the results.", "structure": {"cell": {"a": 6.352, "c": 17.221}, "sites": [["Ag", "9b", 0, 0.56, 0], ["Ag", "9b", 0.0744, 0.2964, 0.5359], ["Se", "3a", 0, 0, 0.2247], ["Se", "3a", 0, 0, 0.7717], ["Cl", "3a", 0, 0, -0.0027], ["F", "3a", 0, 0, 0.4299]], "relaxed_in": "r²SCAN", "starting_structure": "a calculated one from the Alexandria database"}, "values": {"electron_mass_mₑ": 0.41, "electron_masses_by_direction_mₑ": {"in the ab plane": 0.47, "along c": 0.31}, "electron_density_of_states_mass_mₑ": 0.4, "effective_density_of_conduction_states_at_300_K_per_cm3": 6.2e+18, "conduction_bottom_at": "Γ", "distance_to_the_next_conduction_band_eV": 2.46, "hole_mass_mₑ": 2.1, "hole_masses_by_direction_mₑ": {"in the ab plane": 2.0, "along c": 2.5}, "hole_density_of_states_mass_mₑ": 7.9, "effective_density_of_valence_states_at_300_K_per_cm3": 5.6e+20, "valence_top_at": "near k = (0.24, 0.2, 1.21)", "distance_to_the_next_valence_band_eV": 0.22}, "ground_state": {"method": "r²SCAN", "program": "dft", "energy_above_hull_meV_per_atom": 29, "magnetic_order": "none"}, "notes_on_the_results": {"notes": ["The remaining notes are on the crystal's structure and ground state.", "The crystal's relaxation moved far from the starting structure."]}, "run_times": {"this_property": ["r²SCAN single point with band energies, 3 runs (10 atoms, 5×5×5 k-mesh): from 18 s (bands at 1 k-point) to 36 s (bands at 56 k-points) on 4 vCPUs (Intel Xeon), summing to 79 s.", "r²SCAN single point with band energies, 4 runs (10 atoms, 5×5×5 k-mesh): from 28 s (bands at 291 k-points) to 49 s (bands at 320 k-points) on 16 vCPUs (Intel Xeon), summing to 2.5 min.", "BoltzTraP2, band interpolation and Boltzmann transport (10 atoms, 3 bands, 585 irreducible k-points): 31 s on 4 vCPUs (AMD EPYC).", "Together these used 48 vCPU-minutes."]}}